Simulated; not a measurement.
{"formula": "Ca8SnBi5", "space_group": "I-4", "property": "Mössbauer parameters", "of": {"nucleus": "119Sn"}, "method": {"name": "r²SCAN+rVV10", "program": "dft", "known_error": "These runs use the DFT code's usual PAW data, as the ground state did."}, "notes": ["The parameters are for atoms at rest. Velocities are for the γ ray of 23.87 keV. The splitting has the sign of eQVzz, for the excited level's tabulated quadrupole moment Q of −132 mb (Stone, IAEA, INDC(NDS)-0833, 2021).", "The hyperfine field rests on the calculated magnetic order, leaves out its orbital and dipolar parts, and isn't given as a value. At Sb in Pd₂MnSb it was 15% too large (Phys. Rev. C 13, OSTI 7362589).", "The isomer shift is against CaSnO₃ or SnO₂, from the density at the nucleus by a straight line that is fitted to the measured shifts of 27 sites. How well it ranks similar crystals hasn't been tested.", "Spin–orbit coupling is left out, which can move the gradients at and beside Sn and Bi. In our tests it moved some heavy elements' by next to nothing, and Bi's in Bi₂Se₃ by over half.", "The gradients are those of the magnetic state, whose order, uneven filling of the orbitals or slight distortion can give a site a gradient or an asymmetry that the structure's symmetry forbids.", "The remaining notes are on the crystal's structure and ground state.", "r²SCAN+rVV10 can give a metal moments that are too large, or that the real one lacks, and can choose the wrong order."], "caution": "The crystal's structure or ground state is in some doubt; see the notes after the results.", "structure": {"cell": {"a": 9.632, "c": 9.54}, "sites": [["Ca", "8g", 0.0746, 0.181, 0.3086], ["Ca", "8g", 0.0752, 0.3315, 0.9518], ["Sn", "2a", 0, 0, 0], ["Bi", "2c", 0, 0.5, 0.25], ["Bi", "8g", 0.1318, 0.2517, 0.6315]], "relaxed_in": "r²SCAN+rVV10", "starting_structure": "a calculated one from the Alexandria database"}, "values": {"sites": {"Sn": {"isomer_shift_mm_per_s": 2.32, "quadrupole_splitting_mm_per_s": -0.29, "Vzz_1e21_V_per_m2": 3.55, "asymmetry": 0, "Vzz_axis": "along c", "contact_hyperfine_field_T": null}}}, "ground_state": {"method": "r²SCAN+rVV10", "program": "dft", "energy_above_hull_meV_per_atom": 45, "magnetic_order": "antiferromagnetic"}, "notes_on_the_results": {"notes": ["At Sn the calculation gives a contact hyperfine field of size 33.5 T.", "By Löwdin's projections in the DFT code, Sn's valence shell holds 1.58 s and 3.12 p electrons, of which the p orbital along the axis of Vzz holds 1.03 electrons, and the two across it 1.05 each on average. These counts move charge from anions to cations, so they compare only between sites with like neighbours, and to about 0.03 electron. In our tests an imbalance of under 0.2 electron followed the gradient poorly. In a few test crystals an s electron was worth about +3.6 mm/s of shift, and a p electron −0.4.", "The remaining notes are on the crystal's structure and ground state.", "The ground state's bands, in r²SCAN+rVV10, touch or overlap only slightly, and that functional can close a real gap.", "Spin–orbit coupling takes the ground state's density of states at the Fermi level from 0.12 to 0.49 per eV per atom.", "Spin–orbit coupling takes the ground state's largest spin moment from 0.53 to 0.30 μB."]}, "run_times": {"this_property": ["r²SCAN+rVV10 single point with electric field gradients (28 atoms, 128 k-points, spin-polarised): 2.3 min on 16 vCPUs (Intel Xeon).", "r²SCAN+rVV10 single point with electric field gradients on a coarser k-mesh as a check (28 atoms, 54 k-points, spin-polarised): 46 s on 16 vCPUs (Intel Xeon).", "r²SCAN+rVV10 single point (28 atoms, 54 k-points, spin-polarised): 3.1 min on 16 vCPUs (AMD EPYC).", "Together these used 98 vCPU-minutes."]}}